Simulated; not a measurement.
{"material": "amorphous SiO₂/largely crystalline HfO₂ with an oxide layer of 50% Sc and 50% Sr", "family": "dipole layers between amorphous silica and largely crystalline hafnia", "design": {"dopant": "Sr", "codopant": "Sc", "share": 50}, "added_cations_1e14_per_cm2": {"Sc": 3.63, "Sr": 3.63}, "method": "Learned potentials made this structure. NEP89 quenched the two films, and PET-MAD relaxed them, and then, with every mass set to 25 u, melted the middle of the stack at 5000 K, held it at 3200 K for 4.5 ps, cooled it to 1400 K in 9 ps and then to 100 K, and relaxed it. r²SCAN at 500 eV (PAW, Γ point, dipole correction) then relaxed it for up to 12 steps, towards 0.12 eV/Å. Atoms tagged 0 stayed where the potentials put them, and those tagged 2 moved as one body. The undoped stacks' and crystalline oxides' values were calculated beforehand in the DFT code, with the same PAW files. A threshold shift is the vacuum step of a blank, which is the same stack with a layer of HfO₂, less this stack's.", "check_against_measurements": "This method missed its check: for six elements, differences between mean shifts were 0.32 V off, where 0.25 was allowed and predicting no change gives 0.44. That supports a large change's direction, and not its size. The other quantities are unchecked. Measured with Sc alone, in other stacks: −0.05 V for a whole film of its oxide, with fixed charge taken out (Adachi et al., ECS Transactions 11(4), 157, 2007). Measured with Sr alone, in other stacks: the most negative of five caps of unknown dose (Kirsch et al., Applied Physics Letters, 2008), whose shifts were 0.25 to 0.6 V in size (Sivasubramani et al., VLSI Symposium 2007).", "limits": "There is no silicon channel, gate metal or fixed charge, and the layer was put at the interface by hand. The potentials have no explicit long-range electrostatics. PET-MAD's energies favour large dipoles more than r²SCAN's do, so it probably exaggerates differences between layers. The slab's free faces can set its gap. The melt's height is fixed by an assumed volume for each oxide, which the added thickness mostly repeats.", "note": "This is one small glass. Its step scatters from glass to glass by 0.6 to 1.2 V, depending on the layer, so only the mean of many is a prediction. A state's shares are as the DFT code divides it among the atoms, and another division would give other shares.", "zero_of_the_shifts": "The blank only adds HfO₂ to HfO₂, which should shift nothing, yet its vacuum step lies 0.26 ± 0.05 V from that of the stack with no layer, for an unknown cause. So the zero of these shifts is unsure by about that much, and those from the blank were mostly more negative than the measured ones.", "threshold_shift_of_all_cells_V": {"mean": -0.715, "standard_error": 0.079, "cells": 128, "mean_from_the_stack_with_no_layer": -0.45}, "r2SCAN": {"vacuum_step_hafnia_less_silica_eV": -0.41, "slab_gap_eV": 4.132, "highest_filled_state_shares": {"O": 0.94, "Si": 0.0, "Hf": 0.05, "Sc": 0.0, "Sr": 0.01}, "lowest_empty_state_shares": {"O": 0.46, "Si": 0.06, "Hf": 0.17, "Sc": 0.23, "Sr": 0.08}, "threshold_shift_V": -0.137, "largest_force_left_eV_per_angstrom": 0.115, "dopants": {"Sc": {"effective_coordination_number": 4.87, "oxygen_bond_angstrom": 2.075, "share_of_its_oxygens_on_Si": 0.35, "share_of_its_oxygens_on_Hf": 0.59}, "Sr": {"effective_coordination_number": 6.08, "oxygen_bond_angstrom": 2.535, "share_of_its_oxygens_on_Si": 0.43, "share_of_its_oxygens_on_Hf": 0.57}}, "Si_O_Si_bridges": 44, "oxygens_on_one_Si": 8, "O_O_bonds": 0}, "structure_from_the_learned_potentials": {"cell_angstrom": [10.5, 10.5, 29.0], "elements": "O O Si Si O O O O O Si O O O Si Si Si O O Si O Si O O Si O Si O Si O O O O O O O Si Si O Si O Si Si Si O O O Si Si O Si O O O O Si O O Si O O O O O O Si O O O O O Si O Hf O O O O Hf Hf Hf O O O O O Hf O Hf O Hf O O O O Hf Hf O O Hf O O O Hf Hf Hf O O O O Hf O O Hf O O Hf Hf O O O O O O O O Hf O Hf O O O O Hf O O O Hf Hf O Hf O O Hf O O Sc Sr O O O O Sc O O Sr Sc Sc O O O Sr Sr", "tags": "010111000101001111101011001110110110000000100001010000011011101101010011221212221111212121112222121211121222112221121122122111121112122122211212111111111111111111", "positions_angstrom": [[4.548, 9.423, 6.442], [9.797, 3.424, 9.56], [1.286, 8.733, 9.051], [0.324, 2.242, 9.993], [3.577, 6.81, 16.397], [4.141, 10.356, 10.111], [8.358, 1.677, 8.612], [8.595, 7.397, 7.906], [8.01, 4.345, 7.717], [4.095, 6.25, 10.466], [7.079, 8.586, 5.952], [10.38, 0.992, 10.952], [4.397, 6.359, 8.829], [4.321, 5.8, 7.332], [4.885, 9.264, 11.094], [6.256, 10.285, 13.583], [1.44, 9.435, 10.498], [6.082, 3.549, 13.165], [8.691, 6.281, 11.945], [0.946, 1.65, 8.594], [9.313, 7.498, 9.359], [2.76, 8.645, 8.364], [6.045, 1.46, 9.874], [6.131, 2.912, 14.678], [8.089, 6.135, 5.726], [7.242, 4.876, 6.373], [6.414, 8.87, 10.698], [4.422, 1.435, 9.797], [7.476, 5.485, 12.585], [6.336, 0.711, 5.47], [4.06, 7.863, 11.054], [2.684, 5.708, 10.922], [6.229, 2.314, 7.51], [4.949, 5.843, 13.801], [2.677, 3.299, 13.168], [0.662, 1.818, 6.983], [0.393, 9.435, 6.376], [3.767, 2.085, 8.444], [6.037, 2.273, 5.912], [2.039, 2.406, 6.408], [8.977, 3.139, 8.181], [6.831, 1.205, 8.51], [0.901, 10.44, 11.714], [0.237, 0.528, 6.077], [6.647, 10.227, 7.889], [4.456, 2.57, 5.771], [3.451, 2.866, 7.027], [7.857, 9.013, 11.459], [1.895, 8.942, 5.934], [2.597, 2.44, 11.835], [9.952, 2.892, 6.898], [6.951, 3.549, 5.4], [3.434, 4.455, 7.309], [9.718, 8.455, 5.783], [8.378, 7.651, 6.318], [3.945, 2.388, 10.996], [1.341, 3.071, 10.988], [3.227, 8.516, 6.79], [8.395, 7.823, 12.42], [8.73, 6.319, 10.299], [7.559, 10.215, 12.553], [3.613, 6.975, 6.462], [5.995, 1.25, 14.305], [5.32, 5.435, 11.192], [6.135, 9.835, 6.392], [8.93, 8.913, 10.181], [0.512, 7.299, 9.228], [8.916, 1.689, 17.776], [0.296, 9.447, 7.989], [5.799, 5.492, 6.766], [5.892, 5.11, 12.701], [10.138, 5.776, 12.424], [1.517, 0.1, 22.07], [5.351, 8.854, 21.591], [1.632, 5.735, 14.362], [0.148, 0.104, 23.543], [3.533, 9.137, 18.667], [9.354, 1.849, 23.17], [1.516, 7.1, 22.069], [9.354, 8.848, 23.173], [9.086, 0.589, 15.323], [0.51, 9.484, 12.905], [4.165, 3.976, 19.028], [9.267, 6.886, 19.205], [5.397, 7.103, 23.549], [8.115, 7.182, 17.62], [8.208, 0.099, 23.598], [5.585, 5.395, 19.468], [2.628, 1.85, 21.786], [0.405, 5.15, 16.033], [6.257, 2.11, 17.804], [6.638, 7.146, 19.975], [0.149, 7.102, 23.543], [8.208, 3.6, 23.597], [4.101, 8.848, 23.174], [6.765, 7.1, 22.075], [3.454, 1.596, 18.439], [0.101, 5.356, 21.586], [2.238, 0.032, 17.75], [7.876, 1.85, 21.787], [1.259, 0.615, 15.936], [1.232, 7.147, 19.967], [10.46, 5.274, 19.542], [1.516, 3.6, 22.069], [5.295, 8.667, 19.439], [8.208, 7.099, 23.6], [5.397, 0.102, 23.548], [7.877, 5.351, 21.786], [0.946, 1.93, 17.967], [5.213, 1.987, 19.412], [7.879, 8.849, 21.787], [5.397, 3.602, 23.549], [4.1, 5.349, 23.175], [4.729, 3.37, 15.367], [6.543, 3.562, 19.948], [4.101, 1.848, 23.176], [7.777, 3.445, 17.755], [6.201, 8.319, 17.555], [0.102, 8.854, 21.586], [5.35, 5.354, 21.592], [8.93, 8.973, 17.703], [0.148, 3.601, 23.541], [2.956, 3.601, 23.597], [9.492, 6.657, 16.203], [1.254, 5.484, 17.943], [10.098, 1.701, 19.512], [5.984, 0.084, 19.765], [6.766, 0.099, 22.076], [4.172, 6.797, 19.327], [1.334, 3.678, 19.95], [9.154, 0.019, 19.872], [2.956, 0.099, 23.598], [2.416, 3.41, 18.229], [0.101, 1.855, 21.584], [2.63, 8.85, 21.783], [1.205, 0.05, 19.767], [9.353, 5.35, 23.171], [6.765, 3.6, 22.075], [5.35, 1.855, 21.591], [10.18, 1.947, 16.09], [0.082, 3.485, 14.65], [2.955, 7.1, 23.596], [10.274, 8.926, 19.384], [2.628, 5.35, 21.785], [9.201, 3.67, 19.488], [2.508, 7.291, 18.32], [7.278, 0.129, 16.863], [9.633, 3.98, 16.948], [6.226, 9.229, 14.804], [4.944, 9.942, 12.599], [6.953, 5.372, 17.891], [0.884, 4.34, 13.103], [7.38, 3.17, 15.668], [3.671, 10.03, 16.254], [1.634, 7.347, 12.194], [3.616, 5.144, 15.155], [4.758, 8.44, 16.067], [1.092, 8.794, 17.734], [2.252, 3.893, 16.297], [2.162, 0.9, 12.218], [3.273, 1.435, 14.79], [10.333, 9.104, 15.353]]}, "structure_after_r2SCAN": {"cell_angstrom": [10.5, 10.5, 29.0], "elements": "O O Si Si O O O O O Si O O O Si Si Si O O Si O Si O O Si O Si O Si O O O O O O O Si Si O Si O Si Si Si O O O Si Si O Si O O O O Si O O Si O O O O O O Si O O O O O Si O Hf O O O O Hf Hf Hf O O O O O Hf O Hf O Hf O O O O Hf Hf O O Hf O O O Hf Hf Hf O O O O Hf O O Hf O O Hf Hf O O O O O O O O Hf O Hf O O O O Hf O O O Hf Hf O Hf O O Hf O O Sc Sr O O O O Sc O O Sr Sc Sc O O O Sr Sr", "tags": "010111000101001111101011001110110110000000100001010000011011101101010011221212221111212121112222121211121222112221121122122111121112122122211212111111111111111111", "positions_angstrom": [[4.548, 9.423, 6.442], [9.799, 3.43, 9.557], [1.286, 8.733, 9.051], [0.307, 2.228, 9.975], [3.538, 6.491, 16.051], [4.171, 10.293, 9.932], [8.358, 1.677, 8.612], [8.595, 7.397, 7.906], [8.01, 4.345, 7.717], [4.087, 6.223, 10.448], [7.079, 8.586, 5.952], [10.336, 0.992, 10.919], [4.397, 6.359, 8.829], [4.321, 5.8, 7.332], [4.888, 9.216, 10.941], [6.273, 10.262, 13.348], [1.478, 9.484, 10.451], [6.06, 3.535, 12.973], [8.688, 6.324, 11.898], [0.946, 1.65, 8.594], [9.328, 7.489, 9.338], [2.76, 8.645, 8.364], [6.051, 1.454, 9.872], [6.175, 2.831, 14.454], [8.089, 6.135, 5.726], [7.242, 4.876, 6.373], [6.407, 8.775, 10.553], [4.433, 1.387, 9.757], [7.521, 5.477, 12.558], [6.336, 0.711, 5.47], [4.031, 7.838, 10.997], [2.69, 5.663, 10.947], [6.229, 2.314, 7.51], [5.007, 5.889, 13.716], [2.716, 3.306, 13.088], [0.662, 1.818, 6.983], [0.393, 9.435, 6.376], [3.767, 2.085, 8.444], [6.037, 2.273, 5.912], [2.039, 2.406, 6.408], [8.977, 3.139, 8.181], [6.831, 1.205, 8.51], [0.848, 10.425, 11.66], [0.237, 0.528, 6.077], [6.647, 10.227, 7.889], [4.456, 2.57, 5.771], [3.451, 2.866, 7.027], [7.839, 9.01, 11.319], [1.895, 8.942, 5.934], [2.604, 2.379, 11.813], [9.952, 2.892, 6.898], [6.951, 3.549, 5.4], [3.434, 4.455, 7.309], [9.718, 8.455, 5.783], [8.378, 7.651, 6.318], [3.95, 2.266, 10.996], [1.372, 3.032, 10.933], [3.227, 8.516, 6.79], [8.335, 7.86, 12.348], [8.692, 6.324, 10.254], [7.542, 10.287, 12.285], [3.613, 6.975, 6.462], [5.98, 1.191, 14.084], [5.358, 5.451, 11.119], [6.135, 9.835, 6.392], [8.952, 8.922, 10.1], [0.512, 7.299, 9.228], [8.862, 1.42, 17.323], [0.296, 9.447, 7.989], [5.799, 5.492, 6.766], [5.932, 5.121, 12.618], [10.167, 5.898, 12.333], [1.469, -0.235, 21.542], [5.304, 8.519, 21.063], [1.608, 5.634, 14.117], [0.1, -0.232, 23.015], [3.434, 8.85, 18.2], [9.306, 1.514, 22.643], [1.468, 6.765, 21.541], [9.306, 8.513, 22.645], [8.98, 0.414, 14.903], [0.402, 9.392, 12.747], [4.071, 3.614, 18.582], [9.198, 6.529, 18.743], [5.349, 6.768, 23.021], [7.944, 6.853, 17.238], [8.161, -0.236, 23.071], [5.458, 5.072, 18.967], [2.581, 1.515, 21.259], [0.259, 4.967, 15.65], [6.197, 1.824, 17.306], [6.586, 6.824, 19.417], [0.101, 6.767, 23.016], [8.16, 3.265, 23.07], [4.053, 8.513, 22.646], [6.717, 6.765, 21.547], [3.427, 1.271, 17.753], [0.053, 5.02, 21.058], [2.128, -0.322, 17.25], [7.829, 1.515, 21.259], [1.162, 0.362, 15.467], [1.148, 6.825, 19.459], [10.389, 4.906, 19.009], [1.468, 3.265, 21.542], [5.191, 8.348, 18.931], [8.16, 6.764, 23.072], [5.349, -0.234, 23.02], [7.83, 5.016, 21.258], [0.886, 1.6, 17.51], [5.119, 1.668, 18.875], [7.831, 8.514, 21.259], [5.349, 3.266, 23.021], [4.053, 5.014, 22.647], [4.796, 3.27, 15.184], [6.479, 3.237, 19.411], [4.054, 1.513, 22.648], [7.73, 3.158, 17.456], [6.084, 7.99, 17.058], [0.054, 8.519, 21.059], [5.303, 5.019, 21.064], [8.812, 8.628, 17.276], [0.1, 3.266, 23.014], [2.908, 3.266, 23.07], [9.305, 6.367, 15.774], [1.264, 5.208, 17.462], [10.039, 1.348, 19.04], [5.902, -0.236, 19.195], [6.718, -0.236, 21.548], [4.078, 6.5, 18.908], [1.271, 3.356, 19.44], [9.097, -0.329, 19.38], [2.909, -0.236, 23.07], [2.337, 3.075, 17.73], [0.053, 1.52, 21.057], [2.582, 8.515, 21.255], [1.149, -0.288, 19.253], [9.305, 5.014, 22.644], [6.717, 3.265, 21.547], [5.302, 1.52, 21.063], [10.113, 1.737, 15.644], [-0.044, 3.404, 14.236], [2.908, 6.764, 23.069], [10.201, 8.552, 18.895], [2.581, 5.015, 21.257], [9.11, 3.302, 19.161], [2.452, 6.988, 17.836], [7.226, -0.186, 16.559], [9.666, 3.776, 16.758], [6.287, 9.113, 14.465], [4.933, 9.951, 12.4], [6.832, 5.051, 17.422], [0.873, 4.337, 12.78], [7.494, 3.059, 15.337], [3.537, 9.56, 15.692], [1.756, 7.386, 12.262], [3.532, 4.863, 14.825], [4.738, 8.048, 15.487], [0.981, 8.454, 17.218], [2.182, 3.529, 15.821], [2.097, 0.872, 12.216], [3.337, 1.298, 14.679], [10.092, 8.845, 15.0]]}, "run_times": ["melt and quench of 2 cells with the learned potential PET-MAD, 64 runs (162 atoms): 1,805 to 4,701 s each on 4 vCPUs (AMD EPYC, Intel Xeon).", "r²SCAN relaxation, 128 runs (162 atoms): 118 to 1,779 s each on 16 vCPUs (AMD EPYC, Intel Xeon).", "HSE06 single point, 4 runs (162 atoms): 430 to 992 s each on 16 vCPUs (AMD EPYC, Intel Xeon)."]}